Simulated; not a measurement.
{"formula": "Ta3Mn3N", "space_group": "I4_1md", "property": "magnetic moments under pressure", "method": {"name": "r²SCAN, from cells of slightly less and more volume with the shape and atoms relaxed, at 0 K", "program": "dft", "known_error": "In our tests of r²SCAN on three strongly magnetic metals, the net moment's fall with pressure was within 12% of the measured one in two of them, but three times too small in YFe₂, and in 29 crystals whose d ln m/d ln V was 1 or more, another meta-GGA found no magnetic order in half, and typically differed by a factor of two in the rest."}, "notes": ["r²SCAN can give V, Cr or Mn moments that are too large, or that the real metal lacks, and may then make it far too soft. In one test, on ten metals in which a third or more of the atoms were of those elements and had at least 1 μB, three bulk moduli were 24 to 43% below the measured ones, and the rest within 18%.", "The values leave out spin–orbit coupling.", "The remaining notes are on the crystal's structure and ground state.", "r²SCAN can give a metal moments that are too large, or that the real one lacks, and can choose the wrong order.", "r²SCAN's large moments on Mn made several metals' volumes over 5% too large in our tests."], "caution": "Some of these results are doubtful; see the notes after them.", "values": {"log_moment_slope_with_log_volume": 2.02, "hydrostatic_bulk_modulus_GPa": 168}, "structure": {"cell": {"a": 8.16, "c": 11.522}, "sites": [["Ta", "4a", 0, 0, 0], ["Ta", "4a", 0, 0, 0.3806], ["Ta", "16c", 0.1865, 0.1898, 0.1803], ["Mn", "8b", 0, 0.1686, 0.5961], ["Mn", "8b", 0, 0.2385, 0.813], ["Mn", "8b", 0, 0.3405, 0.0068], ["N", "8b", 0, 0.247, 0.3077]], "relaxed_in": "r²SCAN", "starting_structure": "a calculated one from the Materials Cloud three-dimensional crystals database, as copied in the data set Massive Atomic Diversity"}, "ground_state": {"method": "r²SCAN", "program": "dft", "energy_above_hull_meV_per_atom": 0, "magnetic_order": "ferrimagnetic", "kind_of_order_is_decided_in_this_method": false}, "notes_on_the_results": {"notes": ["With 2% less and more volume (steps of 0.02 in ln V), and the shape and atoms relaxed, in the same magnetic order, the pressure changes by +3.48 and −3.25 GPa, which is a bulk modulus of 168 GPa. Each 1% of volume changes a by 0.34% and c by 0.33%.", "The integral of the spin density's size, which is 1.48 μB per atom, changes by −4.27% when squeezed and by +3.82% when stretched, so d ln m/d ln V is 2.02. The net moment changes by −0.107 and +0.108 μB per formula unit.", "Its elastic constants didn't settle whether the structure is mechanically stable, and these results are for it with its symmetry kept.", "The remaining notes are on the crystal's structure and ground state.", "The crystal's relaxation began in space group Fd-3m with 28 atoms in the primitive cell, and didn't keep that symmetry.", "The magnetic order is undecided, since the runs disagree on how the lowest states rank."]}, "run_times": {"this_property": ["r²SCAN relaxation in a fixed cell, 5 runs (28 atoms, 6×6×6 k-mesh, spin-polarised): from 2.4 min (4 steps) to 4.6 min (6 steps) on 16 vCPUs (AMD EPYC), summing to 18 min."]}}